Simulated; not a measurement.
{"formula": "Ba2NdInS5", "space_group": "Cmc2_1", "property": "refractive index and optical absorption", "method": {"name": "r²SCAN+rVV10 by independent particles, moved to HSE06's gap, without excitons, local fields, phonons or spin–orbit coupling", "program": "our DFT code", "known_error": "We have no test with 4f electrons held in the core, and in our tests on 54 other crystals with direct gaps over 1.2 eV, it missed the refractive index measured below the gap by 3% on average."}, "notes": ["The 4f electrons of Nd are held in the core, so every transition from or to them is missing, and the real crystal can absorb light below these onsets.", "Spin–orbit coupling, which is left out, may lower the onsets.", "The onsets share the error of HSE06's gap. In our tests on six semiconductors with 4f electrons in the core, HSE06's gap was narrower than the measured one, mostly an edge of absorption, by 0.35 eV on average and by up to 0.6.", "The remaining notes are on the crystal's structure and ground state.", "Nd is calculated as trivalent, with its 4f electrons held in the core, so their moment and levels are left out. Its PAW file is pslibrary's, regenerated with an added f projector that was set by agreement with VASP.", "The gap in r²SCAN+rVV10 is typically 20 to 30% too narrow, by our tests."], "values": {"refractive_index_at_long_wavelengths": 2.33, "electronic_permittivity": 5.45, "refractive_index_at_589_nm": 2.47, "refractive_index_at_589_nm_by_polarisation": {"along a": 2.5, "along b": 2.44, "along c": 2.47}, "birefringence_at_long_wavelengths": 0.045, "birefringence_at_589_nm": 0.055, "abbe_number": null, "onset_of_direct_absorption_at_1_per_μm_eV": 2.71, "onset_above_band_gap_eV": 0.14, "onset_of_direct_absorption_at_10_per_μm_eV": 3.7, "direct_absorption_at_589_nm_per_μm": 0, "efficiency_of_an_ideal_solar_cell_0.5_μm_thick_by_direct_absorption_percent": 8.7}, "structure": {"cell": {"a": 4.185, "b": 18.144, "c": 12.894}, "sites": [["Ba", "4a", 0, 0.1132, 0], ["Ba", "4a", 0, 0.1319, 0.3705], ["Nd", "4a", 0, 0.2127, 0.6659], ["In", "4a", 0, 0.4537, 0.2418], ["S", "4a", 0, 0.0476, 0.6348], ["S", "4a", 0, 0.2887, 0.0216], ["S", "4a", 0, 0.3188, 0.3139], ["S", "4a", 0, 0.3623, 0.6828], ["S", "4a", 0, 0.4939, 0.9134]], "relaxed_in": "r²SCAN+rVV10", "starting_structure": "a calculated one from the Alexandria database"}, "ground_state": {"method": "r²SCAN+rVV10", "program": "our DFT code", "energy_above_hull_meV_per_atom": 11, "magnetic_order_without_4f_moments": "none"}, "notes_on_the_results": {"notes": ["Every transition is moved up by 0.57 eV, which makes the least direct gap 2.57 eV, as in HSE06. That is also its band gap.", "The transition across r²SCAN+rVV10's least direct gap, at Γ, is allowed: its Kane energy 2|p|²/m is 1.11 eV, as a mean over polarisations (0.00 along a, 3.3 along b and 0.00 along c). Another strong transition lies only 0.14 eV higher, and isn't counted.", "Some polarisation reaches 1 per μm at 2.59 eV, and at 2.76 eV all of them do, a spread of 0.17 eV. By axis, it is first reached at 2.76 eV along a, 2.59 eV along b and 2.74 eV along c.", "Up to 10 eV, the mean ε₂, smoothed by 0.1 eV, has a peak of 8.5 at 6.7 eV.", "The mean index rises by 0.1412 from 656 to 486 nm, for an Abbe number of 10.4, which doesn't count, since the crystal absorbs at or near those wavelengths.", "Sunlight (AM1.5G) offers 5.4 mA/cm² above the band gap of 2.57 eV, of which a film 500 nm thick on a mirror, with no reflection at its front, absorbs 4.2. With only the radiative loss of a perfect absorber with that gap, a film's efficiency would be 8.7%."]}, "run_times": {"this_property": ["Our DFT code, HSE06 single point with band energies (18 atoms, 20 k-points, bands at 3 k-points): 5.2 min on 16 vCPUs (Intel Xeon).", "Our DFT code, r²SCAN+rVV10 single point with independent-particle optics (18 atoms, 40 k-points, 20-point k-mesh for the optics, 192 bands, k·p interpolation between the k-points): 4.2 min on 4 vCPUs (Intel Xeon).", "Our DFT code, r²SCAN+rVV10 single point with independent-particle optics (18 atoms, 40 k-points, 1 k-point for the optics, 63 empty bands): 2.2 min on 4 vCPUs (Intel Xeon).", "Together these used 1.8 vCPU-hours."]}}